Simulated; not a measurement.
{"formula": "Sc3CuAu2In3", "space_group": "P-62m", "property": "Bader charges", "method": {"name": "r²SCAN, with Bader's analysis of the density", "program": "our DFT code", "known_error": "In our tests on over 100 crystals, our DFT code's and VASP's mean charges of an element differed by 0.01 e in the median, and by about 0.3 e at most, in perchlorates, where our DFT code's match a calculation with all the electrons."}, "notes": ["A Bader charge is not an oxidation state: in a salt it's usually smaller, and in an alloy it also counts how the atoms share the space.", "Our own script averages the atoms' charges, and gives any maximum of the density on a bond between two like atoms of a non-metal or metalloid to those atoms.", "Electrons between the atoms, as in an electride, count as an atom's unless the density has a maximum there.", "The values leave out spin–orbit coupling."], "values": {"mean_charges_e": {"Sc": 1.59, "Cu": -0.81, "Au": -1.76, "In": -0.15}, "mean_basin_volumes_Å3": {"Sc": 11.8, "Cu": 17.2, "Au": 28.3, "In": 22.4}}, "structure": {"cell": {"a": 7.567, "c": 3.552}, "sites": [["Sc", "3f", 0.3967, 0, 0], ["Cu", "1a", 0, 0, 0], ["Au", "2d", "1/3", "2/3", 0.5], ["In", "3g", 0.7403, 0, 0.5]], "relaxed_in": "r²SCAN", "starting_structure": "a calculated one from the Open Quantum Materials Database"}, "ground_state": {"method": "r²SCAN", "program": "our DFT code", "energy_above_hull_meV_per_atom": 0, "magnetic_order": "none"}, "run_times": {"this_property": ["Our DFT code, r²SCAN single point with Bader charges (9 atoms, 686 k-points): 44 s on 4 vCPUs (AMD EPYC)."]}}